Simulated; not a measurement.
{"formula": "La2PdPt4Zn3", "space_group": "P-4m2", "property": "electric field gradients and quadrupole couplings", "method": {"name": "r²SCAN", "program": "our DFT code", "known_error": "These runs use's own PAW data, which differ from the ground state's."}, "notes": ["The gradients are for atoms at rest. Vzz is the tensor's principal value of largest size. A coupling is the size of eQVzz/h, for the isotope's tabulated quadrupole moment Q (Stone, IAEA, INDC(NDS)-0833, 2021). A site's number counts its element's sites in the structure's order.", "Spin–orbit coupling is left out, which can move the gradients at and beside Pt. In our tests it moved some heavy elements' by next to nothing, and Bi's in Bi₂Se₃ by over half."], "caution": "Some of these results are doubtful; see the notes after them.", "values": {"sites": {"La": {"Vzz_1e21_V_per_m2": 3.04, "asymmetry": 0.27, "isotope": "139La", "quadrupole_coupling_size_MHz": 15.1, "highest_NQR_line_MHz": 3.22}, "Pd": {"Vzz_1e21_V_per_m2": -0.45, "asymmetry": 0.0, "isotope": "105Pd", "quadrupole_coupling_size_MHz": 7.24, "highest_NQR_line_MHz": 2.17}, "Pt1": {"Vzz_1e21_V_per_m2": 21.1, "asymmetry": 0.0, "Vzz_axis": "along c"}, "Pt2": {"Vzz_1e21_V_per_m2": 22.6, "asymmetry": 0.0, "Vzz_axis": "along c"}, "Pt3": {"Vzz_1e21_V_per_m2": -27.4, "asymmetry": 0.41, "Vzz_axis": "along c (towards a neighbouring Zn)"}, "Zn1": {"Vzz_1e21_V_per_m2": 1.17, "asymmetry": 0.0, "isotope": "67Zn", "quadrupole_coupling_size_MHz": 3.45, "highest_NQR_line_MHz": 1.04}, "Zn2": {"Vzz_1e21_V_per_m2": -6.73, "asymmetry": 0.01, "isotope": "67Zn", "quadrupole_coupling_size_MHz": 19.9, "highest_NQR_line_MHz": 5.96}}}, "structure": {"cell": {"a": 4.109, "c": 11.36}, "sites": [["La", "2g", 0, 0.5, 0.2482], ["Pd", "1a", 0, 0, 0], ["Pt", "1c", 0.5, 0.5, 0.5], ["Pt", "1d", 0, 0, 0.5], ["Pt", "2g", 0, 0.5, 0.8464], ["Zn", "1b", 0.5, 0.5, 0], ["Zn", "2g", 0, 0.5, 0.6279]], "relaxed_in": "r²SCAN", "starting_structure": "a calculated one from the Alexandria database"}, "ground_state": {"method": "r²SCAN", "program": "our DFT code", "energy_above_hull_meV_per_atom": 76, "magnetic_order": "none"}, "notes_on_the_results": {"notes": ["By Löwdin's projections in our DFT code, Pt1's d orbitals hold 9.21 electrons, and dxy + dx²−y² − (dxz + dyz)/2 − dz² is −0.03, with z along the axis of Vzz; Pt2's d orbitals hold 9.21 electrons, and dxy + dx²−y² − (dxz + dyz)/2 − dz² is −0.03, with z along the axis of Vzz; Pt3's d orbitals hold 9.14 electrons, and dxy + dx²−y² − (dxz + dyz)/2 − dz² is 0.00, with z along the axis of Vzz. These counts move charge from anions to cations, so they compare only between sites with like neighbours, and to about 0.03 electron. A positive imbalance makes Vzz more positive, but uneven p orbitals, which aren't counted, often outweigh it.", "The gradient at Pd, Pt1, Pt2 and Pt3 is what is left of large parts that cancel. In our repeats of gradients over 0.3 × 10²¹ V/m² that passed our other checks, our DFT code's and VASP's sizes differed by over a quarter at 3 of 36 sites of Pd.", "At La, Pd, Zn1 and Zn2, a coarser mesh of k-points may change the gradient by up to a quarter, or by 0.04 × 10²¹ V/m² where it is small.", "We haven't compared a gradient at Pt1, Pt2 and Pt3 with measurement, so the known error doesn't cover it."]}, "run_times": {"this_property": ["Our DFT code, r²SCAN single point with electric field gradients (10 atoms, 1,960 k-points): 2.8 min on 4 vCPUs (Intel Xeon).", "Our DFT code, r²SCAN single point with electric field gradients on a coarser k-mesh as a check (10 atoms, 968 k-points): 1.7 min on 4 vCPUs (Intel Xeon).", "Our DFT code, r²SCAN single point (10 atoms, 432 k-points): 55 s on 4 vCPUs (Intel Xeon).", "Together these used 22 vCPU-minutes."]}}